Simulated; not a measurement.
{"formula": "Y4Rh3Ga", "space_group": "Pmm2", "property": "electric field gradients and quadrupole couplings", "method": {"name": "r²SCAN", "program": "dft", "known_error": "In our tests on 74 crystals, 83 quadrupole couplings of various elements lay typically 10% from the measured ones, and within 25% four times in five, though small ones can be far off."}, "notes": ["The gradients are for atoms at rest. Vzz is the tensor's principal value of largest size. A coupling is the size of eQVzz/h, for the isotope's tabulated quadrupole moment Q (Stone, IAEA, INDC(NDS)-0833, 2021). A site's number counts its element's sites in the structure's order."], "caution": "Some of these results are doubtful; see the notes after them.", "structure": {"cell": {"a": 3.816, "b": 4.302, "c": 10.613}, "sites": [["Y", "1a", 0, 0, 0], ["Y", "1b", 0, 0.5, 0.2966], ["Y", "1c", 0.5, 0, 0.5078], ["Y", "1d", 0.5, 0.5, 0.7772], ["Rh", "1a", 0, 0, 0.7328], ["Rh", "1b", 0, 0.5, 0.56], ["Rh", "1c", 0.5, 0, 0.2145], ["Ga", "1d", 0.5, 0.5, 0.078]], "relaxed_in": "r²SCAN", "starting_structure": "a calculated one from the Alexandria database"}, "values": {"sites": {"Y1": {"Vzz_1e21_V_per_m2": -2.36, "asymmetry": 0.67}, "Y2": {"Vzz_1e21_V_per_m2": -1.78, "asymmetry": 0.6}, "Y3": {"Vzz_1e21_V_per_m2": -2.36, "asymmetry": 0.1}, "Y4": {"Vzz_1e21_V_per_m2": 2.68, "asymmetry": 0.67}, "Rh1": {"Vzz_1e21_V_per_m2": 4.02, "asymmetry": 0.73}, "Rh2": {"Vzz_1e21_V_per_m2": -4.49, "asymmetry": 0.88}, "Rh3": {"Vzz_1e21_V_per_m2": 7.99, "asymmetry": 0.66}, "Ga": {"Vzz_1e21_V_per_m2": 7.19, "asymmetry": 0.56, "Vzz_axis": "along a", "isotope": "69Ga", "quadrupole_coupling_size_MHz": 29.7, "highest_NQR_line_MHz": 15.6}}}, "ground_state": {"method": "r²SCAN", "program": "dft", "energy_above_hull_meV_per_atom": 48, "magnetic_order": "none"}, "notes_on_the_results": {"notes": ["By Löwdin's projections, Ga's p orbital along the axis of Vzz holds 0.76 electrons, and the two across it 0.89 each on average. These counts move charge from anions to cations, so they compare only between sites with like neighbours, and to about 0.03 electron. In our tests an imbalance of under 0.2 electron followed the gradient poorly.", "At Y1, Y2, Y3, Y4, Rh1, Rh2 and Rh3, a coarser mesh of k-points may change the gradient by up to a quarter, or by 0.04 × 10²¹ V/m² where it is small.", "Where the asymmetry is near 1, Vzz's sign and axis say little."]}, "run_times": {"this_property": ["r²SCAN single point with electric field gradients, 2 runs (8 atoms): 21 s (1,080 k-points) and 38 s (2,240 k-points) on 16 vCPUs (AMD EPYC).", "r²SCAN single point (8 atoms, 528 k-points): 52 s on 4 vCPUs (AMD EPYC).", "Together these used 19 vCPU-minutes."]}}